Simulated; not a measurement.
{"formula": "Ca3Ag5F12", "space_group": "P-62m", "property": "magnetocrystalline anisotropy and orbital moments", "method": {"name": "r²SCAN with spin–orbit coupling, by second variation with a local stand-in for r²SCAN's exchange–correlation kernel in the spins' response", "program": "dft", "known_error": "On 20 ferromagnetic metals in our tests, given their measured structures and orders, it had the measured easy direction for 15 and the anisotropy constant within a factor of two for 10, but another order can reverse its sign."}, "notes": ["These values belong to the calculated collinear order, which may well not be the real one, and another order would have others.", "The finest k-mesh has 1,280 points, with 160 empty bands and a smearing of 0.1 eV.", "An element's sites are numbered as they come in the structure.", "The remaining notes are on the crystal's structure and ground state.", "Without a U, r²SCAN can turn an insulating oxide or halide with moments into a metal.", "r²SCAN can give a metal moments that are too large, or that the real one lacks, and can choose the wrong order."], "caution": "The crystal's structure or ground state is in some doubt; see the notes after the results.", "values": {"anisotropy_constant_MJ_per_m3": null}, "structure": {"cell": {"a": 9.497, "c": 3.675}, "sites": [["Ag", "2c", "1/3", "2/3", 0], ["Ag", "3f", 0.2715, 0, 0], ["Ca", "3g", 0.6398, 0, 0.5], ["F", "3f", 0.5163, 0, 0], ["F", "3f", 0.8039, 0, 0], ["F", "6k", 0.1906, 0.4571, 0.5]], "relaxed_in": "r²SCAN", "starting_structure": "a calculated one from the Alexandria database"}, "ground_state": {"method": "r²SCAN", "program": "dft", "energy_above_hull_meV_per_atom": 91, "magnetic_order": "ferromagnetic", "kind_of_order_is_decided_in_this_method": false}, "notes_on_the_results": {"notes": ["None of the figures below is given as a value, since it is an oxide or a halide that comes out as a metal, which is often false and then spoils the anisotropy.", "Spin–orbit coupling is added to the collinear state by second variation. In r²SCAN the spin moments within atomic spheres are Ag1 0.05, Ag2 0.19, F2 0.06 μB.", "The spins come out lying in the plane at right angles to c. Along c they cost 0.93 meV per magnetic atom more, so K = −1.56 MJ/m³, to within about 0.35 from the k-points and their smearing.", "Orbital moments within atomic spheres, in second variation, with the spins along c and then along a, and positive where parallel to the atom's spin: Ag1 0.029 and 0.031; Ag2 0.145 and 0.046; F2 −0.010 and −0.002 μB.", "The remaining notes are on the crystal's structure and ground state.", "The magnetic order is undecided, since the lowest states are too close to rank with confidence."]}, "run_times": {"this_property": ["r²SCAN single point with force-theorem magnetic anisotropy, 2 runs (20 atoms, 160 k-points, spin-polarised): 78 s and 3.7 min (1,280-point k-mesh for the non-self-consistent bands) on 16 vCPUs (AMD EPYC).", "pymatgen, Ewald sums of magnetic dipoles: 1 s on 4 vCPUs (AMD EPYC).", "Together these used 80 vCPU-minutes."]}}